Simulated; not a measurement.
{"formula": "Mg14NiVO16", "space_group": "Pmmm", "property": "magnetic ground state among collinear orders", "method": {"name": "r²SCAN+U (U = 2.4 eV on Ni and 1 eV on V)", "program": "dft", "known_error": "On oxides and halides with a U in our tests, it told rightly whether a magnet has a net moment or is an antiferromagnet in 158 of 184, missed measured ordered moments by 0.3 μB on average, and gave an order to 10 of 11 that really have none. Its competing phases and elements may have used any of our builds. Put on one zero, their energies agreed within 0.13 meV per atom in nine of ten, but about one magnetic run in fifty ended in another state."}, "notes": ["The moments are spins alone, and a site's is that within a sphere whose radius is about 0.4 of its atom's shortest bond.", "A label such as O5 counts that element's sites, in the structure's order.", "In our tests on oxides, the gap in r²SCAN with a U missed measured ones by 0.5 eV on average, and was about as often too wide as too narrow."], "caution": "Some of these results are doubtful; see the notes after them.", "structure": {"cell": {"a": 4.214, "b": 8.422, "c": 8.425}, "sites": [["Mg", "1a", 0, 0, 0], ["Mg", "1c", 0, 0, 0.5], ["Mg", "2o", 0.5, 0.2511, 0], ["Mg", "2p", 0.5, 0.2493, 0.5], ["Mg", "2s", 0.5, 0, 0.2498], ["Mg", "2t", 0.5, 0.5, 0.2481], ["Mg", "4u", 0, 0.2502, 0.249], ["Ni", "1e", 0, 0.5, 0], ["V", "1g", 0, 0.5, 0.5], ["O", "1b", 0.5, 0, 0], ["O", "1d", 0.5, 0, 0.5], ["O", "1f", 0.5, 0.5, 0], ["O", "1h", 0.5, 0.5, 0.5], ["O", "2m", 0, 0.2486, 0], ["O", "2n", 0, 0.2452, 0.5], ["O", "2q", 0, 0, 0.2492], ["O", "2r", 0, 0.5, 0.2459], ["O", "4v", 0.5, 0.2507, 0.2499]], "relaxed_in": "r²SCAN+U (U = 2.4 eV on Ni and 1 eV on V)", "starting_structure": "a calculated one from the Materials Project"}, "values": {"magnetic_order": "antiferromagnetic", "kind_of_order_is_decided_in_this_method": true, "net_moment_μB_per_formula_unit": 0.0, "site_moments_μB": {"Ni": [1.67, -1.67], "V": [2.2, -2.2], "O5": [0.04, -0.04], "O8": [0.05, -0.05]}, "list_of_orders": [{"order": "the ground state's order (spins opposed in none of the Ni–V pairs at 4.21 Å, all of the Ni–Ni pairs at 4.22 Å, all of the V–V pairs at 4.22 Å and all of the Ni–Ni pairs at 8.42 Å)", "energy_meV_per_magnetic_atom": -43}, {"order": "spins opposed in none of the Ni–V pairs at 4.21 Å, all of the Ni–Ni pairs at 4.22 Å, all of the V–V pairs at 4.22 Å and none of the Ni–Ni pairs at 8.42 Å", "energy_meV_per_magnetic_atom": -43}, {"order": "spins opposed in half of the Ni–V pairs at 4.21 Å, all of the Ni–Ni pairs at 4.22 Å, all of the V–V pairs at 4.22 Å and none of the Ni–Ni pairs at 8.42 Å", "energy_meV_per_magnetic_atom": -37}, {"order": "spins opposed in all of the Ni–V pairs at 4.21 Å, all of the Ni–Ni pairs at 4.22 Å, all of the V–V pairs at 4.22 Å and none of the Ni–Ni pairs at 8.42 Å", "energy_meV_per_magnetic_atom": -31}, {"order": "parallel spins", "energy_meV_per_magnetic_atom": 0}, {"order": "Ni opposed to V (spins opposed in all of the Ni–V pairs at 4.21 Å, none of the Ni–Ni pairs at 4.22 Å, none of the V–V pairs at 4.22 Å and none of the Ni–Ni pairs at 8.42 Å)", "energy_meV_per_magnetic_atom": 12.8}]}, "ground_state": {"method": "r²SCAN+U", "program": "dft", "energy_above_hull_meV_per_atom": 32}, "notes_on_the_results": {"notes": ["By their coarse meshes of k-points, the list's energies can be several meV off.", "The lowest calculated mixture of competing phases rests on the fitted energy of Ni, with which that metal's compounds are usually off by 0.1 eV for each of its atoms, and seldom by over 0.3. Alloys and other metal-rich compounds of Ni are left out in r²SCAN+U, and one of them might lower the mixture.", "Spins are opposed in all of the Ni–Ni pairs at 4.21 Å and in all of the V–V pairs at 4.21 Å. The spins form alternating (110) layers, 3.8 Å apart. The pairs that O bridges at over 140° are Ni–O–V at 4.21 Å (180°), all parallel; Ni–O–Ni at 4.21 Å (180°), all opposed; and V–O–V at 4.21 Å (180°), all opposed.", "This is the lowest state found from 14 collinear starts. The list's distances and energies, per Ni or V atom, are from rougher runs with fewer k-points, on the structure relaxed from parallel spins. With the two compared states relaxed and with the full k-points, this state lies 44 meV per Ni or V atom below parallel spins. The list leaves out further states, from −37 up."]}}